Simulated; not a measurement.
{"material": "amorphous Si₅₃Li₂₉Al₁₈ oxide", "family": "silicate glasses and oxynitrides", "design": {"base": "Si", "second": "Al", "second_percent": 18, "third": "Li", "third_percent": 29, "fourth": null, "fourth_percent": 0, "nitrogen": 0}, "nominal_atomic_percent": {"Al": 7.27, "Li": 11.72, "O": 59.6, "Si": 21.41}, "method": "One cell of this glass, which learned potentials quenched from the melt and DFT then relaxed. One cell's values scatter about the glass's. Springs kept the hot anions from pairing. So fast a quench leaves more disorder than a real glass has, and the composition may really crystallise or unmix. VASP then calculated the cells in r²SCAN+rVV10 at one k-point, without spin. A cell counts as relaxed if no force is over 0.15 eV/Å. A learned potential proposes how the ions follow a strain or a field, and directions in which it slides are pinned. That can leave one cell's modulus a fifth too high. The moduli are Voigt's averages, an upper bound. Neighbours are counted within 1.32 times the cation's usual distance to its three nearest anions, and their means are over the cations. The mean bond length averages each kind of bond's median. The formation energy is from the elements' crystals and molecules, whose runs had their own cutoff and k-meshes, with no correction. The electrons' responses are plain r²SCAN's. The spectrum is of independent electrons on a finer mesh, with the empty bands raised by HSE06's shift. Tauc's line is fitted where α is 30,000 to 200,000 per cm, and no gap is given where it ends well below the cells' lowest transitions. The index is at 633 nm, from ε∞ in a finite field, with that spectrum's dispersion.", "check_against_measurements": {"summary": "Against measurements on dense films and bulk glasses of oxides and oxynitrides, this method's mean error, and its root-mean-square error in a change, were: density 1% low and 5% (45 cases); Young's modulus 18% low and 21% (29 cases); index 1% high and 3% (34 cases); dielectric constant κ 3% low and 37% (76 cases); Tauc gap 13% low and 23% (31 cases, and 1 with no value). Over amorphous materials of all sorts, they were 1% high and 2% for 50 bond lengths, and 1% high and 13% for 53 coordination numbers. No formation energy or thermal conductivity was compared.", "properties": {"density": {"bar": "met", "least_change_taken_as_resolved": "12%"}, "Young's modulus": {"bar": "missed, with an error in a change of 21% (23% among films), against a bar of 11% and 64% for predicting no change", "least_change_taken_as_resolved": "26%"}, "refractive index": {"bar": "missed, with an error in a change of 4.1% among films, against a bar of 3.5% and 19% for predicting no change", "least_change_taken_as_resolved": "7%"}, "dielectric constant κ": {"bar": "missed, with an error in a change of 37% (45% among films), against a bar of 15% and 90% for predicting no change", "least_change_taken_as_resolved": "57%"}, "Tauc gap": {"bar": "missed, with an error in a change of 23%, against a bar of 9% and 39% for predicting no change", "least_change_taken_as_resolved": "26%"}, "mean bond length": {"bar": "missed, with an error in a change of 2.7% among films, against a bar of 2% and 22% for predicting no change", "least_change_taken_as_resolved": "4%"}, "mean coordination number": {"bar": "missed, with an error in a change of 13% (15% among films), against a bar of 10% and 69% for predicting no change", "least_change_taken_as_resolved": "17%"}}}, "atoms_in_the_cell": {"Al": 7, "Li": 13, "O": 61, "Si": 22}, "density_g_per_cm3": 2.34, "youngs_modulus_gpa": 75.151, "mean_coordination": 3.857, "mean_bond_length_angstrom": 1.751, "formation_energy_ev_per_atom": -2.917, "static_dielectric_constant": 5.368, "refractive_index": 1.519, "tauc_gap_ev": 6.487, "bulk_modulus_gpa": 47.448, "shear_modulus_gpa": 30.4, "electronic_dielectric_constant": 2.279, "hse06_gap_between_levels_at_gamma_ev": 5.016, "failures": [], "structure_from_the_learned_potential": {"cubic_cell_side_angstrom": 11.022, "positions_angstrom": {"Al": [[10.106, 8.605, 6.284], [1.002, 8.948, 2.457], [9.783, 3.575, 4.764], [4.822, 1.073, 2.868], [1.513, 9.957, 9.457], [2.871, 5.155, 3.313], [7.158, 1.145, 8.961]], "Li": [[4.092, 0.278, 8.792], [9.66, 0.578, 5.15], [8.78, 1.141, 0.047], [10.399, 5.81, 6.661], [0.23, 6.063, 2.893], [9.355, 7.237, 8.86], [5.858, 5.709, 4.92], [6.985, 3.454, 3.541], [8.282, 7.439, 0.657], [6.208, 5.775, 1.838], [0.503, 1.762, 10.314], [0.05, 10.585, 0.89], [4.356, 10.375, 5.816]], "O": [[7.156, 8.564, 8.035], [0.418, 0.305, 9.146], [3.71, 0.646, 6.882], [10.779, 3.108, 8.89], [3.541, 2.27, 8.818], [5.991, 10.891, 8.797], [1.604, 6.885, 10.234], [2.962, 10.547, 10.287], [3.016, 7.72, 6.002], [10.718, 3.757, 6.223], [0.532, 9.18, 10.661], [1.594, 8.693, 4.04], [4.609, 9.109, 7.54], [6.066, 2.176, 2.172], [10.148, 2.092, 3.789], [4.046, 8.886, 1.147], [9.866, 7.243, 10.662], [0.361, 4.665, 10.902], [5.451, 10.906, 4.047], [6.398, 7.442, 1.14], [6.212, 6.713, 6.278], [8.901, 3.173, 1.805], [4.191, 6.587, 11.006], [7.593, 0.702, 5.342], [2.48, 4.867, 1.68], [8.889, 7.591, 3.403], [0.726, 7.413, 1.613], [8.793, 0.496, 9.215], [3.704, 2.08, 3.796], [7.042, 2.145, 7.535], [0.516, 3.398, 2.14], [1.775, 6.103, 4.201], [0.367, 7.426, 6.016], [7.886, 10.092, 3.253], [6.804, 4.218, 0.795], [8.776, 5.759, 1.61], [5.848, 2.729, 5.132], [10.107, 1.274, 7.066], [1.864, 10.236, 1.682], [6.872, 9.179, 5.515], [4.673, 3.067, 0.015], [7.095, 5.435, 3.536], [8.194, 3.229, 5.3], [6.99, 1.839, 10.613], [9.774, 5.158, 3.954], [1.498, 2.13, 7.205], [8.8, 7.463, 6.472], [10.345, 9.572, 2.362], [3.559, 3.278, 6.267], [4.176, 0.466, 1.41], [10.426, 1.287, 1.0], [2.031, 9.084, 8.063], [4.281, 4.615, 4.119], [2.085, 2.748, 0.032], [5.472, 8.664, 10.018], [3.02, 4.693, 9.691], [3.517, 6.892, 8.457], [10.32, 5.665, 8.474], [9.819, 9.644, 4.906], [10.066, 9.669, 7.655], [8.948, 4.283, 10.347]], "Si": [[0.346, 7.605, 0.007], [3.095, 2.04, 7.225], [8.552, 6.002, 3.259], [5.849, 9.296, 8.612], [7.168, 2.186, 5.95], [3.058, 6.305, 9.883], [6.109, 2.708, 0.639], [4.301, 3.121, 4.847], [6.918, 10.445, 4.527], [10.07, 0.109, 8.284], [3.248, 8.188, 7.544], [1.689, 7.505, 5.094], [9.24, 9.198, 3.457], [8.424, 4.381, 0.828], [1.391, 3.962, 0.903], [3.265, 10.3, 0.865], [5.097, 7.91, 0.371], [10.283, 2.344, 2.187], [3.381, 3.195, 10.12], [10.38, 4.576, 9.586], [7.214, 7.872, 6.519], [11.021, 2.633, 7.333]]}}, "structure_relaxed_by_dft": {"cubic_cell_side_angstrom": 10.995, "positions_angstrom": {"Al": [[10.091, 8.583, 6.271], [1.002, 8.934, 2.433], [9.769, 3.572, 4.757], [4.805, 1.071, 2.867], [1.507, 9.933, 9.421], [2.883, 5.146, 3.285], [7.14, 1.161, 8.954]], "Li": [[4.081, 0.256, 8.742], [9.668, 0.595, 5.139], [8.717, 1.069, 0.079], [10.36, 5.798, 6.617], [0.235, 6.038, 2.874], [9.302, 7.232, 8.799], [5.854, 5.644, 4.945], [7.003, 3.423, 3.517], [8.255, 7.426, 0.649], [6.152, 5.757, 1.868], [0.456, 1.776, 10.295], [0.043, 10.573, 0.871], [4.316, 10.33, 5.749]], "O": [[7.154, 8.54, 8.027], [0.42, 0.313, 9.126], [3.726, 0.655, 6.826], [10.755, 3.106, 8.871], [3.551, 2.247, 8.794], [5.988, 10.87, 8.782], [1.602, 6.86, 10.198], [2.965, 10.51, 10.244], [3.032, 7.708, 5.968], [10.717, 3.753, 6.204], [0.525, 9.152, 10.618], [1.606, 8.685, 4.012], [4.604, 9.098, 7.526], [6.048, 2.18, 2.189], [10.119, 2.081, 3.795], [4.015, 8.85, 1.144], [9.83, 7.211, 10.615], [0.36, 4.656, 10.879], [5.425, 10.876, 4.045], [6.378, 7.423, 1.156], [6.188, 6.687, 6.292], [8.86, 3.179, 1.832], [4.187, 6.554, 10.97], [7.568, 0.702, 5.35], [2.489, 4.843, 1.66], [8.857, 7.588, 3.411], [0.722, 7.392, 1.6], [8.766, 0.494, 9.202], [3.68, 2.07, 3.79], [7.018, 2.162, 7.536], [0.511, 3.393, 2.147], [1.797, 6.093, 4.174], [0.379, 7.411, 5.988], [7.865, 10.088, 3.249], [6.774, 4.223, 0.795], [8.761, 5.76, 1.615], [5.837, 2.721, 5.117], [10.08, 1.274, 7.051], [1.854, 10.231, 1.662], [6.86, 9.151, 5.509], [4.64, 3.062, 0.041], [7.078, 5.413, 3.539], [8.185, 3.229, 5.303], [6.962, 1.837, 10.603], [9.759, 5.159, 3.961], [1.506, 2.116, 7.192], [8.788, 7.436, 6.459], [10.318, 9.553, 2.343], [3.56, 3.295, 6.259], [4.189, 0.459, 1.398], [10.375, 1.295, 0.992], [2.024, 9.057, 8.028], [4.284, 4.601, 4.097], [2.063, 2.715, 0.029], [5.457, 8.643, 9.999], [3.0, 4.663, 9.65], [3.515, 6.865, 8.423], [10.299, 5.66, 8.439], [9.801, 9.629, 4.901], [10.04, 9.635, 7.648], [8.921, 4.279, 10.325]], "Si": [[0.34, 7.576, 10.988], [3.102, 2.04, 7.202], [8.532, 5.999, 3.263], [5.844, 9.277, 8.597], [7.153, 2.191, 5.951], [3.051, 6.273, 9.847], [6.082, 2.712, 0.653], [4.292, 3.112, 4.834], [6.896, 10.423, 4.528], [10.042, 0.11, 8.27], [3.25, 8.166, 7.516], [1.7, 7.493, 5.064], [9.219, 9.19, 3.449], [8.397, 4.382, 0.835], [1.384, 3.941, 0.901], [3.26, 10.279, 0.852], [5.078, 7.882, 0.375], [10.244, 2.342, 2.193], [3.362, 3.169, 10.096], [10.35, 4.577, 9.562], [7.2, 7.845, 6.51], [0.011, 2.628, 7.318]]}}, "run_times": ["melt and quench on the learned potential PET-MAD-S 1.6 (with VASP's single points, to correct its pressure), 6 runs (97 to 103 atoms): 4,371 to 7,647 s each on 4 vCPUs (AMD EPYC).", "r²SCAN+rVV10 relaxation in VASP, 6 runs (97 to 103 atoms): 180 to 737 s each on 16 vCPUs (AMD EPYC, Intel Xeon).", "r²SCAN response to a field in VASP, 4 runs (97 to 103 atoms): 636 to 866 s each on 16 vCPUs (AMD EPYC, Intel Xeon).", "r²SCAN+rVV10 force constants in VASP, 4 runs (97 to 103 atoms): 374 to 464 s each on 16 vCPUs (AMD EPYC, Intel Xeon).", "r²SCAN+rVV10 elastic constants in VASP, 6 runs (97 to 103 atoms): 523 to 1,084 s each on 16 vCPUs (AMD EPYC, Intel Xeon).", "HSE06 levels in VASP, 4 runs (97 to 103 atoms): 87 to 138 s each on 16 vCPUs (AMD EPYC, Intel Xeon).", "r²SCAN optical spectrum in VASP, 4 runs (97 to 103 atoms): 236 to 906 s each on 16 vCPUs (AMD EPYC, Intel Xeon).", "r²SCAN response to a field in VASP (again, by damped steps, as the Born charges had missed their sum rule) (103 atoms): 1,334 s on 16 vCPUs (AMD EPYC)."]}